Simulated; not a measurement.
{"series": "Na on Zn in ZnTe", "what_changes": "the dopant's concentration, and with it the shape of its ordered array", "about": "These values are gathered from the members' own records, and the series may have further members that aren't given here. A pair of members is compared in the methods that have both. The methods disagree on it if two put it in opposite orders, each by more than any stated margin, and it's otherwise too close to tell if one is within that margin. Signs are counted likewise. A percentage is null where the mean size is within the margin. Agreement between methods doesn't show that they're right.", "quantities": [{"quantity": "free electrons for each dopant, with holes negative", "methods_and_checks": ["Plane-wave PAW calculations in VASP 6.6.1 (our patched build) of ordered supercells with the undoped lattice, on r²SCAN's structures (with rVV10 in a layered host), with no spin–orbit coupling. Our own script unfolds their bands onto the host's."], "members": [{"member": "1.56% of the Zn sites (2.8×10²⁰ cm⁻³)", "r²SCAN": -1.0, "TASK": -1.0, "LAK": -1.0}, {"member": "3.12% of the Zn sites (5.6×10²⁰ cm⁻³)", "r²SCAN": -1.0, "TASK": -1.0, "LAK": -1.0}, {"member": "6.25% of the Zn sites (1.1×10²¹ cm⁻³)", "HSE06": -1.0, "r²SCAN": -1.0, "TASK": -1.0, "LAK": -1.0}], "agreement": {"margin": 0.15, "all methods": {"on_each_member's_sign": {"agree": 3, "disagree": 0}, "on_each_pair's_order": {"agree": 0, "disagree": 0, "too_close_to_tell": 3}}, "TASK against r²SCAN": {"on_each_member's_sign": {"agree": 3, "disagree": 0}, "on_each_pair's_order": {"agree": 0, "disagree": 0, "too_close_to_tell": 3}, "mean_difference": 0.0, "mean_absolute_difference_as_percent_of_the_mean_size": 0.0, "mean_absolute_difference_in_changes_between_members_as_percent_of_their_mean_size": null}, "LAK against r²SCAN": {"on_each_member's_sign": {"agree": 3, "disagree": 0}, "on_each_pair's_order": {"agree": 0, "disagree": 0, "too_close_to_tell": 3}, "mean_difference": 0.0, "mean_absolute_difference_as_percent_of_the_mean_size": 0.0, "mean_absolute_difference_in_changes_between_members_as_percent_of_their_mean_size": null}}}, {"quantity": "the change in the gap between the host's band edges, at the undoped lattice, in eV", "methods_and_checks": ["Plane-wave PAW calculations in VASP 6.6.1 (our patched build) of ordered supercells with the undoped lattice, on r²SCAN's structures (with rVV10 in a layered host), with no spin–orbit coupling. Our own script unfolds their bands onto the host's. None of these functionals has the carriers' dynamical screening, which narrows a real doped crystal's gap, and only the hybrid has part of their exchange. The gap's narrowing by carriers missed our check: for Si in β-Ga₂O₃ and Zn in GaAs, HSE06 gave only about 12% of that inferred from measurements, and the meta-GGAs about 5%. For 11 isovalent dopants in tetrahedral hosts and In₂O₃, HSE06's change of gap, with the lattice free, always had the measured sign, and a median error of 0.02 eV, or 18% (15 to 34% in the meta-GGAs). It missed our check on the differences between one host's dopants. The array's shape matters. For 147 dopants in two shapes of cell, scaled to one concentration, r²SCAN's change of gap differed by a median of 0.012 eV (28% of it), and for one in ten by over 0.04 eV, or more than its own size. The edges are the host's own, at Γ and at Γ, and each is the mean of any states that the dopant splits, at one k-point of the cell. Its own states, a split-off one or another valley may lie further into the gap."], "members": [{"member": "1.56% of the Zn sites (2.8×10²⁰ cm⁻³)", "r²SCAN": -0.016, "TASK": -0.019, "LAK": -0.021}, {"member": "3.12% of the Zn sites (5.6×10²⁰ cm⁻³)", "r²SCAN": -0.008, "TASK": -0.024, "LAK": -0.021}, {"member": "6.25% of the Zn sites (1.1×10²¹ cm⁻³)", "HSE06": 0.028, "r²SCAN": 0.044, "TASK": 0.041, "LAK": 0.02}], "agreement": {"margin": 0.01, "all methods": {"on_each_member's_sign": {"agree": 2, "disagree": 0, "too_close_to_tell": 1}, "on_each_pair's_order": {"agree": 2, "disagree": 0, "too_close_to_tell": 1}}, "TASK against r²SCAN": {"on_each_member's_sign": {"agree": 2, "disagree": 0, "too_close_to_tell": 1}, "on_each_pair's_order": {"agree": 2, "disagree": 0, "too_close_to_tell": 1}, "mean_difference": -0.00733, "mean_absolute_difference_as_percent_of_the_mean_size": 32.4, "mean_absolute_difference_in_changes_between_members_as_percent_of_their_mean_size": 21.7}, "LAK against r²SCAN": {"on_each_member's_sign": {"agree": 2, "disagree": 0, "too_close_to_tell": 1}, "on_each_pair's_order": {"agree": 2, "disagree": 0, "too_close_to_tell": 1}, "mean_difference": -0.014, "mean_absolute_difference_as_percent_of_the_mean_size": 61.8, "mean_absolute_difference_in_changes_between_members_as_percent_of_their_mean_size": 31.7}}}, {"quantity": "the change in the gap once the lattice is free, in eV", "methods_and_checks": ["Plane-wave PAW calculations in VASP 6.6.1 (our patched build) of ordered supercells with the undoped lattice, on r²SCAN's structures (with rVV10 in a layered host), with no spin–orbit coupling. Our own script unfolds their bands onto the host's. None of these functionals has the carriers' dynamical screening, which narrows a real doped crystal's gap, and only the hybrid has part of their exchange. The gap's narrowing by carriers missed our check: for Si in β-Ga₂O₃ and Zn in GaAs, HSE06 gave only about 12% of that inferred from measurements, and the meta-GGAs about 5%. For 11 isovalent dopants in tetrahedral hosts and In₂O₃, HSE06's change of gap, with the lattice free, always had the measured sign, and a median error of 0.02 eV, or 18% (15 to 34% in the meta-GGAs). It missed our check on the differences between one host's dopants. The array's shape matters. For 147 dopants in two shapes of cell, scaled to one concentration, r²SCAN's change of gap differed by a median of 0.012 eV (28% of it), and for one in ten by over 0.04 eV, or more than its own size. The edges are the host's own, at Γ and at Γ, and each is the mean of any states that the dopant splits, at one k-point of the cell. Its own states, a split-off one or another valley may lie further into the gap. To that is added the undoped host's change of gap, in r²SCAN, under the strain that would free the doped cell."], "members": [{"member": "1.56% of the Zn sites (2.8×10²⁰ cm⁻³)", "r²SCAN": -0.037, "TASK": -0.04, "LAK": -0.042}, {"member": "3.12% of the Zn sites (5.6×10²⁰ cm⁻³)", "r²SCAN": -0.05, "TASK": -0.066, "LAK": -0.063}, {"member": "6.25% of the Zn sites (1.1×10²¹ cm⁻³)", "HSE06": -0.055, "r²SCAN": -0.04, "TASK": -0.042, "LAK": -0.064}], "agreement": {"margin": 0.01, "all methods": {"on_each_member's_sign": {"agree": 3, "disagree": 0}, "on_each_pair's_order": {"agree": 1, "disagree": 0, "too_close_to_tell": 2}}, "TASK against r²SCAN": {"on_each_member's_sign": {"agree": 3, "disagree": 0}, "on_each_pair's_order": {"agree": 1, "disagree": 0, "too_close_to_tell": 2}, "mean_difference": -0.007, "mean_absolute_difference_as_percent_of_the_mean_size": 16.5, "mean_absolute_difference_in_changes_between_members_as_percent_of_their_mean_size": null}, "LAK against r²SCAN": {"on_each_member's_sign": {"agree": 3, "disagree": 0}, "on_each_pair's_order": {"agree": 1, "disagree": 0, "too_close_to_tell": 2}, "mean_difference": -0.014, "mean_absolute_difference_as_percent_of_the_mean_size": 33.1, "mean_absolute_difference_in_changes_between_members_as_percent_of_their_mean_size": null}}}, {"quantity": "the Fermi level's depth into the valence band, in eV", "methods_and_checks": ["Plane-wave PAW calculations in VASP 6.6.1 (our patched build) of ordered supercells with the undoped lattice, on r²SCAN's structures (with rVV10 in a layered host), with no spin–orbit coupling. Our own script unfolds their bands onto the host's. The rise of the absorption edge, or of the Fermi level over the valence edge, missed our check: for 10 donors in oxides and GaN, HSE06's was always above the measured one, by a median of 0.24 eV, or 82%, and the meta-GGAs' by 0.23 to 0.29 eV. It had the right order in 39 of the 41 pairs of one lab's samples that differ by over 0.05 eV. Between two shapes of cell, for 120 donors and acceptors in r²SCAN, the dopant's effect on the Fermi level differed by a median of 0.006 eV (2% of its depth), and for one in ten by over 0.04 eV (9%). Its effect on the mass differed by under 4% of the mass for nine in ten."], "members": [{"member": "1.56% of the Zn sites (2.8×10²⁰ cm⁻³)", "r²SCAN": 0.093, "TASK": 0.095, "LAK": 0.094}, {"member": "3.12% of the Zn sites (5.6×10²⁰ cm⁻³)", "r²SCAN": 0.143, "TASK": 0.146, "LAK": 0.145}, {"member": "6.25% of the Zn sites (1.1×10²¹ cm⁻³)", "HSE06": 0.222, "r²SCAN": 0.213, "TASK": 0.217, "LAK": 0.215}], "agreement": {"margin": 0.03, "all methods": {"on_each_member's_sign": {"agree": 3, "disagree": 0}, "on_each_pair's_order": {"agree": 3, "disagree": 0}}, "TASK against r²SCAN": {"on_each_member's_sign": {"agree": 3, "disagree": 0}, "on_each_pair's_order": {"agree": 3, "disagree": 0}, "mean_difference": 0.003, "mean_absolute_difference_as_percent_of_the_mean_size": 2.0, "mean_absolute_difference_in_changes_between_members_as_percent_of_their_mean_size": 1.7}, "LAK against r²SCAN": {"on_each_member's_sign": {"agree": 3, "disagree": 0}, "on_each_pair's_order": {"agree": 3, "disagree": 0}, "mean_difference": 0.00167, "mean_absolute_difference_as_percent_of_the_mean_size": 1.1, "mean_absolute_difference_in_changes_between_members_as_percent_of_their_mean_size": 0.8}}}, {"quantity": "the holes' optical mass, in free electron masses", "methods_and_checks": ["Plane-wave PAW calculations in VASP 6.6.1 (our patched build) of ordered supercells with the undoped lattice, on r²SCAN's structures (with rVV10 in a layered host), with no spin–orbit coupling. Our own script unfolds their bands onto the host's. The masses missed our check against measured plasma energies: for 10 pairs of host and dopant, HSE06's median error was 32%, and the meta-GGAs' 19 to 34%. In HSE06, Mo in In₂O₃ got no mass, and counts as a miss. P in Ge was within 1%, Sn in In₂O₃ about 10% too light, C in GaAs 45% too heavy, and Nb in SrTiO₃ 65% too light. Two labs' masses for Al in ZnO themselves differ by a factor of 1.8. Between two shapes of cell, for 120 donors and acceptors in r²SCAN, the dopant's effect on the Fermi level differed by a median of 0.006 eV (2% of its depth), and for one in ten by over 0.04 eV (9%). Its effect on the mass differed by under 4% of the mass for nine in ten."], "members": [{"member": "1.56% of the Zn sites (2.8×10²⁰ cm⁻³)", "r²SCAN": 0.554, "TASK": 0.557, "LAK": 0.56}, {"member": "3.12% of the Zn sites (5.6×10²⁰ cm⁻³)", "r²SCAN": 0.562, "TASK": 0.562, "LAK": 0.564}, {"member": "6.25% of the Zn sites (1.1×10²¹ cm⁻³)", "HSE06": 0.605, "r²SCAN": 0.63, "TASK": 0.633, "LAK": 0.631}], "agreement": {"margin": 0.05, "all methods": {"on_each_member's_sign": {"agree": 3, "disagree": 0}, "on_each_pair's_order": {"agree": 2, "disagree": 0, "too_close_to_tell": 1}}, "TASK against r²SCAN": {"on_each_member's_sign": {"agree": 3, "disagree": 0}, "on_each_pair's_order": {"agree": 2, "disagree": 0, "too_close_to_tell": 1}, "mean_difference": 0.002, "mean_absolute_difference_as_percent_of_the_mean_size": 0.3, "mean_absolute_difference_in_changes_between_members_as_percent_of_their_mean_size": 3.9}, "LAK against r²SCAN": {"on_each_member's_sign": {"agree": 3, "disagree": 0}, "on_each_pair's_order": {"agree": 2, "disagree": 0, "too_close_to_tell": 1}, "mean_difference": 0.003, "mean_absolute_difference_as_percent_of_the_mean_size": 0.5, "mean_absolute_difference_in_changes_between_members_as_percent_of_their_mean_size": 6.6}}}, {"quantity": "the holes' optical mass over that of the undoped host's rigid bands with as many, less one, in %", "methods_and_checks": ["Plane-wave PAW calculations in VASP 6.6.1 (our patched build) of ordered supercells with the undoped lattice, on r²SCAN's structures (with rVV10 in a layered host), with no spin–orbit coupling. Our own script unfolds their bands onto the host's. Between two shapes of cell, for 120 donors and acceptors in r²SCAN, the dopant's effect on the Fermi level differed by a median of 0.006 eV (2% of its depth), and for one in ten by over 0.04 eV (9%). Its effect on the mass differed by under 4% of the mass for nine in ten."], "members": [{"member": "1.56% of the Zn sites (2.8×10²⁰ cm⁻³)", "r²SCAN": 11.0, "TASK": 12.0, "LAK": 11.0}, {"member": "3.12% of the Zn sites (5.6×10²⁰ cm⁻³)", "r²SCAN": 9.0, "TASK": 10.0, "LAK": 9.0}, {"member": "6.25% of the Zn sites (1.1×10²¹ cm⁻³)", "HSE06": 15.0, "r²SCAN": 17.0, "TASK": 19.0, "LAK": 16.0}], "agreement": {"margin": 8.0, "all methods": {"on_each_member's_sign": {"agree": 3, "disagree": 0}, "on_each_pair's_order": {"agree": 0, "disagree": 0, "too_close_to_tell": 3}}, "TASK against r²SCAN": {"on_each_member's_sign": {"agree": 3, "disagree": 0}, "on_each_pair's_order": {"agree": 0, "disagree": 0, "too_close_to_tell": 3}, "mean_difference": 1.33, "mean_absolute_difference_as_percent_of_the_mean_size": 10.8, "mean_absolute_difference_in_changes_between_members_as_percent_of_their_mean_size": null}, "LAK against r²SCAN": {"on_each_member's_sign": {"agree": 3, "disagree": 0}, "on_each_pair's_order": {"agree": 0, "disagree": 0, "too_close_to_tell": 3}, "mean_difference": -0.333, "mean_absolute_difference_as_percent_of_the_mean_size": 2.7, "mean_absolute_difference_in_changes_between_members_as_percent_of_their_mean_size": null}}}, {"quantity": "the rise of the vertical absorption edge with holes, at the undoped lattice, in eV", "methods_and_checks": ["Plane-wave PAW calculations in VASP 6.6.1 (our patched build) of ordered supercells with the undoped lattice, on r²SCAN's structures (with rVV10 in a layered host), with no spin–orbit coupling. Our own script unfolds their bands onto the host's. None of these functionals has the carriers' dynamical screening, which narrows a real doped crystal's gap, and only the hybrid has part of their exchange. The rise of the absorption edge, or of the Fermi level over the valence edge, missed our check: for 10 donors in oxides and GaN, HSE06's was always above the measured one, by a median of 0.24 eV, or 82%, and the meta-GGAs' by 0.23 to 0.29 eV. It had the right order in 39 of the 41 pairs of one lab's samples that differ by over 0.05 eV."], "members": [{"member": "1.56% of the Zn sites (2.8×10²⁰ cm⁻³)", "r²SCAN": 0.155, "TASK": 0.148, "LAK": 0.149}, {"member": "3.12% of the Zn sites (5.6×10²⁰ cm⁻³)", "r²SCAN": 0.256, "TASK": 0.233, "LAK": 0.244}, {"member": "6.25% of the Zn sites (1.1×10²¹ cm⁻³)", "HSE06": 0.44, "r²SCAN": 0.443, "TASK": 0.43, "LAK": 0.419}], "agreement": {"margin": 0.03, "all methods": {"on_each_member's_sign": {"agree": 3, "disagree": 0}, "on_each_pair's_order": {"agree": 3, "disagree": 0}}, "TASK against r²SCAN": {"on_each_member's_sign": {"agree": 3, "disagree": 0}, "on_each_pair's_order": {"agree": 3, "disagree": 0}, "mean_difference": -0.0143, "mean_absolute_difference_as_percent_of_the_mean_size": 5.0, "mean_absolute_difference_in_changes_between_members_as_percent_of_their_mean_size": 5.6}, "LAK against r²SCAN": {"on_each_member's_sign": {"agree": 3, "disagree": 0}, "on_each_pair's_order": {"agree": 3, "disagree": 0}, "mean_difference": -0.014, "mean_absolute_difference_as_percent_of_the_mean_size": 4.9, "mean_absolute_difference_in_changes_between_members_as_percent_of_their_mean_size": 6.3}}}, {"quantity": "the lattice's mean linear strain over the dopants' density, in Å³", "methods_and_checks": ["r²SCAN in VASP 6.6.1 (our patched build): the stress of an ordered supercell, relaxed at the undoped lattice, over the host's stiffness. Against measured lattices, for 17 dopants in Si, Ge, diamond, GaAs, GaSb and two oxides, the median error in the strain over the dopants' density was 0.25 Å³, or 9%, with every sign right, which passed our check. In those oxides, Nb's in SrTiO₃ was 1% too large, and Sn's in In₂O₃ 37% too small. It has no layered host."], "members": [{"member": "1.56% of the Zn sites (2.8×10²⁰ cm⁻³)", "r²SCAN": 4.93}, {"member": "3.12% of the Zn sites (5.6×10²⁰ cm⁻³)", "r²SCAN": 4.91}, {"member": "6.25% of the Zn sites (1.1×10²¹ cm⁻³)", "r²SCAN": 4.9}]}]}